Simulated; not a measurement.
{"formula": "NbCo2Pd", "space_group": "P4/mmm", "property": "electric field gradients and quadrupole couplings", "method": {"name": "r²SCAN", "program": "our DFT code", "known_error": "In our tests on 74 crystals, none a known magnet or with a U, 83 quadrupole couplings lay typically 10% from the measured ones, but small ones can be far off, and in four salts with nearly degenerate d orbitals Fe's Mössbauer splittings were mostly 1.6 to 3 times too large."}, "notes": ["The gradients are for atoms at rest. Vzz is the tensor's principal value of largest size. A coupling is the size of eQVzz/h, for the isotope's tabulated quadrupole moment Q (Stone, IAEA, INDC(NDS)-0833, 2021).", "The gradient at Pd is what is left of large parts that cancel. In our repeats of gradients over 0.3 × 10²¹ V/m² that passed our other checks, our DFT code's and VASP's sizes differed by over a quarter at 3 of 36 sites of Pd and 12 of 55 of Pt.", "The gradients are those of the magnetic state, whose order, uneven filling of the orbitals or slight distortion can give a site a gradient or an asymmetry that the structure's symmetry forbids. Where it makes a site's atoms differ, the largest is given. An NQR line leaves out the hyperfine field of that order, which would split it.", "The remaining notes are on the crystal's structure and ground state.", "r²SCAN puts the magnetic metals Cr, Fe and Co too low in energy beside many of their compounds, so one that has been made can seem unstable, most of all where that element is among its competing phases.", "r²SCAN can give a metal moments that are too large, or that the real one lacks, and can choose the wrong order."], "caution": "Some of these results are doubtful; see the notes after them.", "values": {"sites": {"Nb": {"Vzz_1e21_V_per_m2": 0.11, "asymmetry": 0.0, "Vzz_axis": "along c", "isotope": "93Nb", "quadrupole_coupling_size_MHz": 0.84, "highest_NQR_line_MHz": 0.14}, "Co": {"Vzz_1e21_V_per_m2": -0.62, "asymmetry": 0.44, "isotope": "59Co", "quadrupole_coupling_size_MHz": 6.34, "highest_NQR_line_MHz": 1.33}, "Pd": {"Vzz_1e21_V_per_m2": -2.76, "asymmetry": 0.0, "isotope": "105Pd", "quadrupole_coupling_size_MHz": 44.0, "highest_NQR_line_MHz": 13.2}}}, "structure": {"cell": {"a": 3.813, "c": 3.589}, "sites": [["Nb", "1a", 0, 0, 0], ["Co", "2e", 0, 0.5, 0.5], ["Pd", "1c", 0.5, 0.5, 0]], "relaxed_in": "r²SCAN", "starting_structure": "a calculated one from the Alexandria database"}, "ground_state": {"method": "r²SCAN", "program": "our DFT code", "energy_above_hull_meV_per_atom": 117, "magnetic_order": "ferromagnetic"}, "notes_on_the_results": {"notes": ["At Nb, a coarser mesh of k-points changes the gradient by 5%.", "By Löwdin's projections, Nb's d orbitals hold 4.32 electrons, and dxy + dx²−y² − (dxz + dyz)/2 − dz² is −0.07, with z along the axis of Vzz. These counts move charge from anions to cations, so they compare only between sites with like neighbours, and to about 0.03 electron. A positive imbalance makes Vzz more positive, but uneven p orbitals, which aren't counted, often outweigh it.", "At Co and Pd, a coarser mesh of k-points may change the gradient by up to a quarter, or by 0.04 × 10²¹ V/m² where it is small."]}, "run_times": {"this_property": ["Our DFT code, r²SCAN single point with electric field gradients, 2 runs (4 atoms, spin-polarised): 61 s (7,200 k-points) and 70 s (18,900 k-points) on 16 vCPUs.", "Our DFT code, r²SCAN single point (4 atoms, 4,312 k-points, spin-polarised): 2.1 min on 4 vCPUs (Intel Xeon).", "Together these used 43 vCPU-minutes."]}}